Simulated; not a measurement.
{"material": "NbPtSi on 3C-SiC(110)", "family": "contacts to silicon carbide", "design": {"semiconductor": "3C-SiC", "face": "(110)", "contact": "NbPtSi"}, "name": "NbPtSi on 3C-SiC(110)", "semiconductor": "3C-SiC", "semiconductor_face": "(110)", "contact": "NbPtSi", "contact_structure": "relaxed from COD 1522281", "contact_space_group": "Pnma", "spin": "none, so any magnetic order is left out", "terminating_element": null, "segregated_element": null, "method": "Periodic cells of alternating semiconductor and contact, each with two interfaces and its own orientation of the contact, which takes the strain. The learned potential PET-MAD chose each cell's endings and arrangement. Our DFT code then relaxed all but the semiconductor's middle in r²SCAN (PAW, 480 eV). A barrier joins r²SCAN's Fermi level to the bulk's HSE06 band edges through the electrostatic potential in that middle, with spin–orbit coupling in the valence edge. It and the interface energy are means of the cell's two interfaces. The interface energy is against the bulk semiconductor and the strained contact, whose strain energy is the learned potential's, at the chemical potentials given, which are in the middle of any range that is left free, and against the pure element for any added atoms. That with no reservoir has each cell at the potentials that favour it least, of those that the two crystals allow. A relaxation has settled once its forces are under 0.12 eV/Å and the next step promises under 0.03 eV, or once they are under 0.35 eV/Å and two steps have gained under 0.03 eV.", "check_against_measurements": {"summary": "This method failed its comparison with measurements on such contacts. Against 8 published barriers of cleanly laid or reacted contacts on bare 6H-SiC, it was 0.39 eV off (root mean square), and 0.18 eV too high on average. Seven more, on oxygen-covered 3C-SiC, were 0.71 eV too low. Over all 15, the difference between two contacts was 0.51 eV off, which is worse than the 0.41 eV of predicting none, and had the right sign in only 12 of 23 pairs that differ by 0.2 eV or more. Most compounds, and interface energies, are unchecked. The calculated gaps are 0.11 to 0.14 eV under the measured ones in Hara's thesis (Kyoto University). So these values are this method's, and aren't known to be a real contact's.", "properties": {}}, "notes": ["with one cell, the barrier is that of the arrangement found, and another search could give a different one", "every interface is clean and at 0 K; the search lets the outer 3 to 4 Å of each crystal mix, which for a reactive metal can take up most or all of the contact, as that may be only 11 Å thick", "the search is short and can miss the lowest arrangement, and the barriers have no image lowering or band bending", "the k-mesh is shifted to leave out the zone's centre, so states at a band's very edge aren't sampled; a negative barrier means that the Fermi level lies in the band, and its size is rough", "VASP supplied the band edges' small steps from the k-mesh to the true extrema, and the spin–orbit shift"], "electron_barrier_eV": 1.01, "hole_barrier_eV": 1.22, "hse06_band_gap_eV": 2.22, "interface_energy_J_per_m2": 2.41, "interface_energy_with_no_reservoir_J_per_m2": 3.07, "values_are": "means over the cells", "cells_without_a_result": 0, "barrier_standard_error_eV": 0.27, "barrier_standard_error_is": "from the 0.27 eV by which such a contact's cells usually scatter", "chemical_potentials_against_the_elements_eV": {"Si": -0.36, "C": -0.36, "Nb": -1.12, "Pt": -1.12}, "cells": [{"contact_face": "(011)", "contact_strains_percent": [4.8, -4.8], "area_angstrom2": 53.6, "formula": "C52Nb12Pt16Si68", "electron_barrier_eV": 1.01, "hole_barrier_eV": 1.22, "interface_energy_J_per_m2": 2.41, "rough_electron_barriers_at_the_semiconductors_upper_and_lower_faces_from_the_field_in_its_middle_eV": [1.06, 0.95], "k_mesh": [4, 4, 1], "largest_force_eV_per_angstrom": 0.093, "relaxation_settled": true, "thickest_mixed_layer_angstrom": 0.1, "contact_atoms": 44, "contact_atoms_over_3.6_angstrom_from_the_semiconductors": 27, "structure_from_the_learned_potential": {"lattice_angstrom": [[6.157, 0.0, 0.0], [0.0, 8.707, 0.0], [3.054, -1.026, 33.306]], "species": ["Nb", "Nb", "Nb", "Nb", "Pt", "Si", "Si", "Si", "Pt", "Pt", "Pt", "Si", "Si", "Si", "Si", "C", "C", "C", "Si", "C", "Si", "C", "C", "Si", "Si", "Si", "C", "Si", "C", "Si", "C", "Si", "C", "Si", "C", "Si", "C", "Si", "C", "Si", "C", "Si", "C", "Si", "C", "Si", "C", "Si", "C", "Si", "C", "Si", "C", "Si", "C", "Si", "C", "Si", "C", "Si", "C", "Si", "C", "Si", "C", "Si", "C", "Si", "C", "Si", "C", "Si", "C", "Si", "C", "Si", "C", "Si", "C", "Si", "C", "Si", "C", "Si", "C", "Si", "C", "Si", "C", "Si", "C", "Si", "Si", "C", "C", "C", "C", "Si", "Si", "C", "C", "Si", "Si", "Si", "Si", "C", "C", "Si", "Si", "C", "C", "C", "C", "Si", "Si", "Pt", "Pt", "Si", "Si", "C", "Pt", "Si", "Si", "Pt", "Nb", "Nb", "Nb", "Nb", "Pt", "Pt", "Si", "Si", "Si", "Si", "Pt", "Pt", "Nb", "Nb", "Nb", "Nb", "Pt", "Pt", "Si", "Si", "Si", "Si", "Pt", "Pt"], "cartesian_positions_angstrom": [[5.317, 5.316, -12.752], [1.912, 0.971, -12.646], [2.164, 4.15, -12.209], [5.026, 8.71, -12.25], [1.214, 6.915, -11.523], [3.613, 6.676, -11.218], [3.829, 2.26, -11.17], [0.517, 4.894, -10.257], [0.089, 2.282, -10.239], [2.862, 0.18, -10.154], [4.217, 4.618, -10.126], [0.254, 8.581, -10.058], [2.005, 1.974, -8.732], [1.408, 6.439, -8.489], [4.536, 6.485, -8.475], [3.279, 3.34, -8.486], [6.086, 7.615, -8.466], [2.972, 7.522, -8.455], [4.972, 2.552, -8.215], [1.581, 1.133, -7.022], [3.098, -0.006, -6.992], [1.464, 5.358, -6.935], [4.67, 1.112, -6.963], [3.058, 4.355, -6.945], [0.027, 0.024, -6.966], [6.047, 4.285, -6.878], [4.579, 5.464, -6.886], [4.618, 6.556, -5.383], [3.078, 3.263, -5.393], [4.614, 2.163, -5.378], [3.074, 7.635, -5.404], [1.531, 6.521, -5.41], [6.152, 3.236, -5.334], [1.55, 2.176, -5.419], [6.17, 7.64, -5.404], [0.0, 0.0, -3.848], [4.618, 5.442, -3.848], [0.0, 4.354, -3.848], [4.618, 1.088, -3.848], [3.079, 0.0, -3.848], [1.539, 5.442, -3.848], [3.079, 4.354, -3.848], [1.539, 1.088, -3.848], [1.539, 2.177, -2.309], [0.0, 7.619, -2.309], [1.539, 6.531, -2.309], [0.0, 3.265, -2.309], [4.618, 2.177, -2.309], [3.079, 7.619, -2.309], [4.618, 6.531, -2.309], [3.079, 3.265, -2.309], [3.079, 4.354, -0.77], [1.539, 1.088, -0.77], [3.079, 0.0, -0.77], [1.539, 5.442, -0.77], [6.157, 4.354, -0.77], [4.618, 1.088, -0.77], [6.157, 0.0, -0.77], [4.618, 5.442, -0.77], [4.618, 6.531, 0.77], [3.079, 3.265, 0.77], [4.618, 2.177, 0.77], [3.079, 7.619, 0.77], [1.539, 6.531, 0.77], [0.0, 3.265, 0.77], [1.539, 2.177, 0.77], [0.0, 7.619, 0.77], [0.0, 0.0, 2.309], [4.618, 5.442, 2.309], [0.0, 4.354, 2.309], [4.618, 1.088, 2.309], [3.079, 0.0, 2.309], [1.539, 5.442, 2.309], [3.079, 4.354, 2.309], [1.539, 1.088, 2.309], [1.539, 2.177, 3.848], [0.0, 7.619, 3.848], [1.539, 6.531, 3.848], [0.0, 3.265, 3.848], [4.618, 2.177, 3.848], [3.079, 7.619, 3.848], [4.618, 6.531, 3.848], [3.079, 3.265, 3.848], [3.075, 4.351, 5.392], [1.537, 1.088, 5.396], [3.076, 0.001, 5.39], [1.54, 5.445, 5.4], [0.004, 4.357, 5.392], [4.62, 1.087, 5.381], [0.002, -0.002, 5.392], [4.616, 5.44, 5.38], [4.624, 2.187, 6.913], [4.613, 6.53, 6.918], [3.072, 3.258, 6.921], [3.074, 7.623, 6.927], [0.0, 7.613, 6.93], [0.009, 3.273, 6.933], [1.536, 2.171, 6.951], [1.542, 6.528, 6.958], [4.612, 5.407, 8.422], [4.632, 1.084, 8.422], [3.082, 0.026, 8.467], [-0.003, 8.691, 8.476], [3.067, 4.332, 8.481], [0.004, 4.355, 8.484], [1.526, 1.093, 8.52], [1.55, 5.445, 8.533], [4.533, 6.475, 9.947], [4.544, 2.138, 9.97], [6.133, 7.525, 9.981], [3.138, 7.687, 9.982], [3.055, 3.256, 9.993], [6.12, 3.253, 10.024], [1.522, 2.177, 10.108], [1.602, 6.581, 10.102], [3.501, 4.78, 11.556], [3.907, 0.396, 11.624], [5.938, 4.242, 11.637], [0.076, 8.399, 11.643], [1.343, 1.113, 11.695], [1.061, 6.199, 12.548], [3.428, 6.862, 12.741], [3.609, 2.571, 12.802], [6.021, 2.228, 13.031], [1.994, 0.495, 13.645], [4.901, 4.891, 13.985], [5.193, 8.143, 14.168], [1.875, 3.813, 14.308], [4.092, 2.076, 15.176], [2.896, 6.522, 15.099], [0.564, 6.153, 15.181], [0.37, 1.777, 15.357], [3.457, -0.009, 16.152], [3.614, 4.361, 16.197], [6.064, 4.004, 16.39], [1.022, 8.339, 16.288], [2.155, 2.368, 17.201], [4.904, 6.679, 17.109], [1.864, 5.687, 17.695], [5.208, 1.363, 17.748], [4.137, 3.988, 18.544], [2.958, 8.46, 18.531], [0.518, 8.063, 18.677], [0.388, 3.68, 18.752], [3.393, 1.882, 19.827], [3.654, 6.315, 19.498], [6.073, 5.952, 19.671], [1.053, 1.549, 19.737]]}, "structure_relaxed_in_r2scan": {"lattice_angstrom": [[6.157, 0.0, 0.0], [0.0, 8.707, 0.0], [2.954, -1.091, 33.319]], "species": ["Nb", "Nb", "Nb", "Nb", "Pt", "Si", "Si", "Si", "Pt", "Pt", "Pt", "Si", "Si", "Si", "Si", "C", "C", "C", "Si", "C", "Si", "C", "C", "Si", "Si", "Si", "C", "Si", "C", "Si", "C", "Si", "C", "Si", "C", "Si", "C", "Si", "C", "Si", "C", "Si", "C", "Si", "C", "Si", "C", "Si", "C", "Si", "C", "Si", "C", "Si", "C", "Si", "C", "Si", "C", "Si", "C", "Si", "C", "Si", "C", "Si", "C", "Si", "C", "Si", "C", "Si", "C", "Si", "C", "Si", "C", "Si", "C", "Si", "C", "Si", "C", "Si", "C", "Si", "C", "Si", "C", "Si", "C", "Si", "Si", "C", "C", "C", "C", "Si", "Si", "C", "C", "Si", "Si", "Si", "Si", "C", "C", "Si", "Si", "C", "C", "C", "C", "Si", "Si", "Pt", "Pt", "Si", "Si", "C", "Pt", "Si", "Si", "Pt", "Nb", "Nb", "Nb", "Nb", "Pt", "Pt", "Si", "Si", "Si", "Si", "Pt", "Pt", "Nb", "Nb", "Nb", "Nb", "Pt", "Pt", "Si", "Si", "Si", "Si", "Pt", "Pt"], "cartesian_positions_angstrom": [[5.347, 5.28, -12.777], [1.976, 0.999, -12.714], [2.217, 4.145, -12.249], [5.02, 8.742, -12.23], [1.246, 6.893, -11.543], [3.67, 6.685, -11.227], [3.85, 2.261, -11.197], [0.466, 4.885, -10.322], [0.118, 2.211, -10.241], [2.85, 0.194, -10.162], [4.198, 4.604, -10.148], [0.303, 8.538, -10.061], [2.009, 1.975, -8.706], [1.398, 6.444, -8.467], [4.522, 6.487, -8.484], [3.296, 3.34, -8.495], [6.082, 7.606, -8.476], [2.952, 7.528, -8.452], [4.992, 2.537, -8.224], [1.582, 1.134, -7.01], [3.094, -0.004, -6.98], [1.463, 5.346, -6.951], [4.67, 1.112, -6.965], [3.064, 4.352, -6.944], [0.024, 0.02, -6.963], [6.034, 4.281, -6.88], [4.572, 5.475, -6.891], [4.616, 6.556, -5.381], [3.081, 3.264, -5.394], [4.617, 2.164, -5.374], [3.073, 7.633, -5.404], [1.529, 6.516, -5.406], [6.152, 3.242, -5.334], [1.549, 2.178, -5.409], [6.171, 7.636, -5.407], [0.0, 0.0, -3.848], [4.618, 5.442, -3.848], [0.0, 4.354, -3.848], [4.618, 1.088, -3.848], [3.079, 0.0, -3.848], [1.539, 5.442, -3.848], [3.079, 4.354, -3.848], [1.539, 1.088, -3.848], [1.539, 2.177, -2.309], [0.0, 7.619, -2.309], [1.539, 6.531, -2.309], [0.0, 3.265, -2.309], [4.618, 2.177, -2.309], [3.079, 7.619, -2.309], [4.618, 6.531, -2.309], [3.079, 3.265, -2.309], [3.079, 4.354, -0.77], [1.539, 1.088, -0.77], [3.079, 0.0, -0.77], [1.539, 5.442, -0.77], [6.157, 4.354, -0.77], [4.618, 1.088, -0.77], [6.157, 0.0, -0.77], [4.618, 5.442, -0.77], [4.618, 6.531, 0.77], [3.079, 3.265, 0.77], [4.618, 2.177, 0.77], [3.079, 7.619, 0.77], [1.539, 6.531, 0.77], [0.0, 3.265, 0.77], [1.539, 2.177, 0.77], [0.0, 7.619, 0.77], [0.0, 0.0, 2.309], [4.618, 5.442, 2.309], [0.0, 4.354, 2.309], [4.618, 1.088, 2.309], [3.079, 0.0, 2.309], [1.539, 5.442, 2.309], [3.079, 4.354, 2.309], [1.539, 1.088, 2.309], [1.539, 2.177, 3.848], [0.0, 7.619, 3.848], [1.539, 6.531, 3.848], [0.0, 3.265, 3.848], [4.618, 2.177, 3.848], [3.079, 7.619, 3.848], [4.618, 6.531, 3.848], [3.079, 3.265, 3.848], [3.078, 4.351, 5.39], [1.54, 1.09, 5.398], [3.079, 0.001, 5.388], [1.543, 5.447, 5.402], [0.007, 4.357, 5.389], [4.623, 1.089, 5.382], [0.005, -0.002, 5.391], [4.619, 5.442, 5.382], [4.632, 2.187, 6.911], [4.619, 6.534, 6.914], [3.08, 3.259, 6.925], [3.08, 7.628, 6.929], [0.006, 7.616, 6.936], [0.015, 3.275, 6.932], [1.542, 2.173, 6.949], [1.548, 6.535, 6.955], [4.622, 5.418, 8.422], [4.642, 1.088, 8.426], [3.092, 0.031, 8.466], [0.002, 8.69, 8.482], [3.077, 4.339, 8.477], [0.01, 4.361, 8.474], [1.533, 1.091, 8.522], [1.561, 5.452, 8.527], [4.544, 6.488, 9.938], [4.546, 2.147, 9.962], [6.154, 7.516, 10.011], [3.156, 7.703, 9.99], [3.063, 3.267, 9.996], [6.129, 3.258, 10.016], [1.528, 2.186, 10.096], [1.633, 6.567, 10.101], [3.508, 4.838, 11.542], [3.935, 0.442, 11.664], [5.931, 4.234, 11.614], [0.086, 8.406, 11.662], [1.313, 1.132, 11.69], [1.075, 6.117, 12.569], [3.394, 6.92, 12.72], [3.602, 2.636, 12.776], [5.953, 2.192, 13.0], [1.996, 0.55, 13.645], [4.871, 4.953, 13.918], [5.226, 8.105, 14.187], [1.807, 3.731, 14.233], [4.083, 2.048, 15.153], [2.855, 6.506, 15.091], [0.553, 6.117, 15.2], [0.313, 1.756, 15.352], [3.424, -0.014, 16.152], [3.583, 4.349, 16.142], [6.016, 3.998, 16.359], [1.023, 8.338, 16.301], [2.135, 2.338, 17.197], [4.872, 6.675, 17.111], [1.797, 5.648, 17.693], [5.176, 1.292, 17.745], [4.092, 3.975, 18.499], [2.906, 8.361, 18.524], [0.495, 7.985, 18.683], [0.322, 3.622, 18.724], [3.354, 1.856, 19.764], [3.594, 6.25, 19.521], [5.996, 5.88, 19.677], [1.024, 1.513, 19.716]]}}], "notes_on_the_results": {"notes": ["the search could add or remove atoms at the chemical potentials given, as if from a reservoir, and the interface energy includes what that gained; had the two crystals been their only source, with pure elements left over, the same cells would give 3.07 J/m², or less if those elements reacted in turn"]}, "run_times": ["structure search with the learned potential PET-MAD (148 atoms): 1,134 s on 16 vCPUs (AMD EPYC).", "r²SCAN relaxation in our DFT code (148 atoms): 121 s on 16 vCPUs (AMD EPYC).", "r²SCAN single point in our DFT code (148 atoms): 298 s on 16 vCPUs (AMD EPYC)."]}